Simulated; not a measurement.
{"formula": "Y5Te5Se2", "space_group": "C2/m", "property": "electric field gradients and quadrupole couplings", "method": {"name": "r²SCAN+rVV10", "program": "dft", "known_error": "In our tests on 74 crystals, 83 quadrupole couplings of various elements lay typically 10% from the measured ones, and within 25% four times in five, though small ones can be far off."}, "notes": ["The gradients are for atoms at rest. Vzz is the tensor's principal value of largest size. A site's number counts its element's sites in the structure's order.", "Spin–orbit coupling is left out, which can move the gradients at and beside Te. In our tests it moved some heavy elements' by next to nothing, and Bi's in Bi₂Se₃ by over half."], "caution": "Some of these results are doubtful; see the notes after them.", "structure": {"cell": {"a": 14.055, "b": 4.185, "c": 12.671, "beta": 105.61}, "sites": [["Y", "2a", 0, 0, 0], ["Y", "4i", 0.109, 0, 0.4093], ["Y", "4i", 0.3154, 0, 0.1938], ["Te", "2d", 0, 0.5, 0.5], ["Te", "4i", 0.2525, 0, 0.6468], ["Te", "4i", 0.3369, 0, 0.9476], ["Se", "4i", 0.0383, 0, 0.7904]], "relaxed_in": "r²SCAN+rVV10", "starting_structure": "a calculated one from the Alexandria database"}, "values": {"sites": {"Y1": {"Vzz_1e21_V_per_m2": -2.32, "asymmetry": 0.04}, "Y2": {"Vzz_1e21_V_per_m2": -0.53, "asymmetry": 0.76}, "Y3": {"Vzz_1e21_V_per_m2": 4.08, "asymmetry": 0.84}, "Te1": {"Vzz_1e21_V_per_m2": 2.76, "asymmetry": 0.1}, "Te2": {"Vzz_1e21_V_per_m2": -6.79, "asymmetry": 0.27}, "Te3": {"Vzz_1e21_V_per_m2": -3.71, "asymmetry": 0.57}, "Se": {"Vzz_1e21_V_per_m2": -3.21, "asymmetry": 0.21, "Vzz_axis": "at 41° to its shortest bond (to Y)"}}}, "ground_state": {"method": "r²SCAN+rVV10", "program": "dft", "energy_above_hull_meV_per_atom": 33, "magnetic_order": "none"}, "notes_on_the_results": {"notes": ["By Löwdin's projections, Se's p orbital along the axis of Vzz holds 1.61 electrons, and the two across it 1.59 each on average. These counts move charge from anions to cations, so they compare only between sites with like neighbours, and to about 0.03 electron. In our tests an imbalance of under 0.2 electron followed the gradient poorly.", "At Y1, Y2, Y3, Te1, Te2 and Te3, a coarser mesh of k-points may change the gradient by up to a quarter, or by 0.04 × 10²¹ V/m² where it is small.", "Where the asymmetry is near 1, Vzz's sign and axis say little."]}, "run_times": {"this_property": ["r²SCAN+rVV10 single point with electric field gradients, 2 runs (12 atoms): 21 s (288 k-points) and 28 s (576 k-points) on 16 vCPUs.", "r²SCAN+rVV10 single point (12 atoms, 288 k-points): 25 s on 16 vCPUs (AMD EPYC).", "Together these used 20 vCPU-minutes."]}}